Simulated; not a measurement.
{"formula": "RbNp2Cl11", "space_group": "Ibam", "property": "relaxed structure and formation energy", "method": {"name": "r²SCAN+U (U = 1 eV on Np)", "program": "dft", "known_error": "On 18 oxides and halides of Np and Pu in our tests, each left out of the fit of its elements' energies, it missed measured formation enthalpies by 0.04 eV per atom on average, but, partly against estimated enthalpies, it put some halides 0.05 to 0.27 too low."}, "notes": ["A learned potential took the relaxation's first steps, and DFT finished it. No distortion of lower symmetry was looked for, except any that an order of spins or orbitals brings, so the crystal may be unstable against one.", "The values with spin–orbit coupling rest on a further run, with no atom moved and the spins started along c. All the others leave it out.", "The hull is built from a list of measured and predicted phases of these elements, in the same method. Most of those were relaxed by a learned potential and then loosely by DFT, which in a few left the potential's cell as it was.", "The energies of the metals with a U, and of O₂, F₂ and Cl₂, each have a shift that is fitted to measured formation enthalpies.", "In our tests on halides, partly against estimated enthalpies, the method favoured trivalent Np too much, by up to 0.25 eV per atom, which bears on the energy above the hull.", "A label such as Cl1 counts that element's sites, in the structure's order.", "The formation energy is relative to bcc Rb, Np's fitted energy and Cl₂'s fitted energy.", "Our list of phases has no other structure of this formula, so none was compared.", "The moments on neptunium are the spins alone, without the orbital moment, which opposes the spin and is usually as large or larger. The real moments on neptunium, and their order, may be quite different, or they may vanish.", "Neptunium has no stable isotope, so this crystal is radioactive.", "The formation energy isn't corrected for spin–orbit coupling.", "In our tests on NpO₂ and PuO₂, the gap in r²SCAN+U was 0.9 to 1.4 eV too narrow (against the measured gaps in McCleskey et al., J. Appl. Phys. 113, 013515, 2013).", "r²SCAN+U can choose the wrong magnetic order, or give one to a crystal that really has none."], "caution": "Some of these results are doubtful; see the notes after them.", "structure": {"cell": {"a": 12.218, "b": 12.43, "c": 13.773}, "sites": [["Rb", "4a", 0, 0, 0.25], ["Np", "8j", 0.1516, 0.3395, 0], ["Cl", "4d", 0.5, 0, 0], ["Cl", "8j", 0.2121, 0.6932, 0], ["Cl", "16k", 0.0447, 0.2412, 0.1275], ["Cl", "16k", 0.2447, 0.0612, 0.3714]], "relaxed_in": "r²SCAN+U (U = 1 eV on Np)", "before_relaxation": {"source": "a calculated one from the Alexandria database", "space_group": "Ibam", "cell": {"a": 12.48, "b": 12.552, "c": 14.081}, "sites": [["Rb", "4a", 0, 0, 0.25], ["Np", "8j", 0.1478, 0.3427, 0], ["Cl", "4d", 0.5, 0, 0], ["Cl", "8j", 0.2181, 0.6989, 0], ["Cl", "16k", 0.0434, 0.2464, 0.1257], ["Cl", "16k", 0.2486, 0.0612, 0.3736]]}}, "values": {"formation_energy_eV_per_atom": -1.756, "energy_above_hull_meV_per_atom": 64, "band_gap_eV": 1.29, "gap_is_direct": false, "least_direct_gap_eV": 1.3, "density_g_per_cm3": 3.02, "volume_Å3_per_atom": 37.35, "magnetic_order": "antiferromagnetic", "kind_of_order_is_decided_in_this_method": true, "net_moment_μB_per_formula_unit": 0.0, "band_gap_with_spin_orbit_eV": 1.2, "dimensions_of_bonding": 3, "is_polar": false, "nearest_neighbours_Å": {"Np–Cl": 2.47, "Rb–Cl": 3.48}, "neighbours": {"Rb": "8 Cl (4 at 3.48 and 4 at 3.51 Å)", "Np": "6 Cl at 2.47 to 2.72 Å [NpCl₆ octahedron, uneven bonds]", "Cl1": "2 Np at 2.72 Å (180° apart)", "Cl2": "1 Np at 2.47 Å", "Cl3": "1 Np at 2.51 Å and 1 Rb at 3.48 Å", "Cl4": "1 Np at 2.50 Å and 1 Rb at 3.51 Å"}, "lowest_mixture_of_other_formulas": [{"formula": "NpCl4", "space_group": "C2/m", "share_of_atoms": 0.536, "formation_energy_eV_per_atom": -2.055, "structure_is_by_analogy": true}, {"formula": "Rb2NpCl6", "space_group": "P2_1/c", "share_of_atoms": 0.321, "formation_energy_eV_per_atom": -2.239, "structure_is_from": "Alexandria"}, {"formula": "Cl2", "share_of_atoms": 0.143}], "energy_above_that_mixture_meV_per_atom": 64}, "notes_on_the_results": {"notes": ["Through its 6 Cl, Np shares a corner with 1 Np (Np–Cl–Np 180°). That count leaves out Rb.", "The NpCl₄ in the mixture lies 8 meV per atom below a measured form, which is in space group I4_1/amd (COD 4031207).", "Occupations of the f shells' natural orbitals, out of 1 for each spin, with U = 1 eV on Np: Np, majority 1.00 × 2, 0.40, 0.32, 0.15, 0.12, 0.10 and minority 0.16 × 2, 0.14, 0.08 × 2, 0.05, 0.00. These 5f orbitals are found without spin–orbit coupling, which would mix them, so the real states are combinations of them.", "The electrons with a U may settle in several states, and this is the lowest that a search found in this cell.", "The band gap is indirect, from Γ to the zone-boundary point k = (0.5, 0.5, 0). The least direct gap lies at Γ. Here k is in the reciprocal axes of the conventional cell."]}, "run_times": {"relaxation_and_ground_state": ["The learned potential PET-OMat, first guess at the structure, which DFT may not use (28 atoms): 7 s on 4 vCPUs (AMD EPYC).", "r²SCAN+U single point, with its SCF unconverged (28 atoms, 2×2×2 k-mesh, spin-polarised): 11 min on 4 vCPUs (Intel Xeon).", "r²SCAN+U single point, 9 runs (spin-polarised): from 28 s (56 atoms, 4 k-points, light settings) to 4.0 min (28 atoms, 2×2×2 k-mesh) on 16 vCPUs, summing to 12 min.", "r²SCAN+U single point, 5 runs (28 atoms, 2×2×2 k-mesh): from 90 s (light settings) to 7.7 min (spin-polarised) on 4 vCPUs (Intel Xeon), summing to 16 min.", "r²SCAN+U search for the lowest filling of the orbitals, 2 runs (28 atoms, 4 k-points, spin-polarised, light settings): 2.9 to 4.2 min each on 4 vCPUs (Intel Xeon).", "r²SCAN+U relaxation, 4 runs (28 atoms, spin-polarised): from 97 s to 32 min (both of those: 45 k-points, 2 steps) on 16 vCPUs, summing to 48 min.", "r²SCAN+U single point with band energies, 3 runs (28 atoms, spin-polarised): from 81 s (2×2×2 k-mesh, bands at 13 k-points) to 90 s (45 k-points, bands at 35 k-points) on 16 vCPUs, summing to 4.3 min.", "r²SCAN+U+SOC single point with band energies (28 atoms, 2×2×2 k-mesh, bands at 13 k-points): 15 min on 16 vCPUs (Intel Xeon).", "Together these used 24 vCPU-hours."]}}